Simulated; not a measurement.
{"property": "core-level binding energies and their shifts (XPS)", "surface": "hydroxylated β-Ga₂O₃(010), with 5.8 terminal OH and 5.8 bridging OH per nm²", "species": "What this step leaves on the surface.", "step": "First ligand exchange, on hydroxylated β-Ga₂O₃(010), with 5.8 terminal OH and 5.8 bridging OH per nm²: ZrCp(NMe₂)₃ binds at O–H and loses NMe₂ as HNMe₂", "equation": "O–H* + ZrCp(NMe₂)₃ → O–Zr(C₅H₅)(NMe₂)₂* + HNMe₂", "notation": "A star marks what is bound to the surface. Cp is cyclopentadienyl and NMe₂ is dimethylamido.", "molecules": ["ZrCp(NMe₂)₃, (cyclopentadienyl)tris(dimethylamido)zirconium", "HNMe₂, dimethylamine"], "structure_from": "r²SCAN+rVV10 in our DFT code relaxed it, after a search with a learned potential. In that functional the step's energy is -2.05 eV, where a negative one is downhill. That doesn't show that the step occurs, and the product may have lower forms.", "series": ["Core levels after a step on several surfaces: ZrCp(NMe₂)₃ binds at X–H and loses NMe₂ as HNMe₂, changing the surface", "Core levels after a step on hydroxylated β-Ga₂O₃(010), with 5.8 terminal OH and 5.8 bridging OH per nm²: a precursor of Zr binds at O–H and loses NMe₂ as HNMe₂, changing the rest of the precursor"], "slab": "The slab was cut from the bulk crystal, with 6 planes, of which the lowest 2 are held. Water was split on it, at places that were sought with the learned potential PET-MAD and ranked in r²SCAN+rVV10. Its back has the same ending, which is held too. Here its cell has 88 O, 48 Ga, 48 H, Zr, 9 C and 2 N in all, on 1.37 nm², which makes 0.73 of the added species per nm². The clean face is metastable, as a rearranged form of a slab of 168 atoms lies about 0.9 eV lower in r²SCAN+rVV10.", "definition": "A binding energy is the energy that takes one electron out of that atom's core shell, with the other electrons relaxed and the nuclei held, as in the main line of an X-ray photoelectron spectrum (XPS). It counts from the clean face's vacuum level, with the substrate's own lines held where they are on the clean face, as spectra are aligned in practice. A measured spectrum counts from the sample's Fermi level, and so lies several eV lower, so it's the distances between the lines here, the substrate's included, that compare with one. A shift is this line less the other, so that a positive one is a higher binding energy. Its initial-state part is the change in the depth of the shell's Kohn–Sham level without a hole, and its final-state part is the rest, which is negative where the hole is better screened. Satellites, multiplets and vibrations are left out.", "method": "Plane-wave PAW DFT in VASP 6.6.1, in r²SCAN, HSE06 and PBEsol, all on that one structure, with a cutoff of 450 eV, real-space projectors, Gaussian smearing of 0.05 eV, the Γ point, and the Coulomb kernel cut off across the vacuum. The PAW files are O, Ga_d, H, Zr_sv, C and N_GW. Each energy is the difference of two self-consistent total energies, with and without the hole (ΔSCF). The hole is spherical and has no spin, and the rest of the core is frozen. The runs have no spin. The electron leaves the slab. Our own classical correction turns the thin slab, with a hole in every cell, into a thick solid with one hole. It treats the hole as a charge in a layered dielectric (after Komsa and Pasquarello, Phys. Rev. Lett. 110, 095505, 2013), whose permittivity is the slab's own answer to a field in r²SCAN. With a hole the bands' fillings are held, with few or no empty bands, so VASP's warnings of too few bands and of their order are expected. The energy is minimised until a step gains under 3 meV, or for at most 16 steps (twice, if those still gain over 30), in PBEsol from the ground state's orbitals, and then in each other functional from the last one's. That aims at the state which grows out of the ground state, though where the hole pulls an empty level down, electrons can drift into it. Charges are Bader's, from critic2, and count the hole's own. They're only a rough guide to a shift, since a hole makes its atom's basin swell, and the border between two atoms of one element moves easily. So a species' gain of Bader electrons overstates what the hole draws from the slab, most of all where its atom is bonded to the surface. A bond here is a distance within about 0.4 Å of the sum of two covalent radii.", "scale": "The calculation gives only differences, so each functional is made to match one measured line of each element, which no shift depends on: Zr 3d5/2 at 178.8 eV from the Fermi level in zirconium (as given by the X-Ray Data Booklet), with HSE06 made to match r²SCAN on ZrCl4 gas instead; N 1s at 405.52 eV in NH3 gas (as given by Jana and Herbert, 2023); C 1s at 290.84 eV in CH4 gas (as given by Wang and Chong, 2025); O 1s at 539.9 eV in H2O gas (as given by Ozaki et al., 2016); Ga 2p3/2 at 1116.4 eV from the Fermi level in gallium (as given by the X-Ray Data Booklet), with HSE06 made to match r²SCAN on GaMe3 gas instead. ", "known_errors": "Our lab check was on OH, water and small molecules on oxides, half of them on TiO₂. r²SCAN missed 14 measured shifts between two lines of one element in one sample by 0.30 eV on average, or 11% of their mean size (HSE06 by 0.31 eV and PBEsol by 0.29 eV), and by 1.1 at most, and had the right sign in 14 of the 14 of 0.2 eV or more. It missed 4 distances between lines of unlike elements by 0.34 eV on average, or 0.16% (HSE06 by 0.26 eV and PBEsol by 0.53 eV), and by 0.5 at most. That met our own marks. It had no case like this one, with such a species on this sort of substrate, so these values' errors may be larger. A transition metal's own line in a compound is less sure: r²SCAN missed 6 measured shifts of Ti, Cr, Fe and Co between gases by 0.45 eV on average, or 18% (HSE06 by 0.30 eV). The scale of Zr and Ga is set in a metallic crystal, and carries over to other materials less well. On such scales r²SCAN's binding energies of gases were off from measurements by -0.1 to +0.1 eV for Sn, -1.2 to -0.3 eV for Ti, -1.1 to -0.3 eV for Cr, +0.3 to +0.4 eV for Fe and +0.2 to +0.9 eV for Co (at most 0.3%), and no other element was tested. A distance between such a line and another element's has that error too, and shifts between like compounds should be surer. On the molecules by which we chose the PAW files, r²SCAN's shifts differed on average from those of all-electron PySCF, whose whole core relaxes, by 0.05 eV for Zr (2%; 4 molecules; 0.05 eV in the final-state part alone), 0.04 eV for N (1%; 8 molecules; 0.02 eV in the final-state part alone), 0.05 eV for C (1%; 10 molecules; 0.03 eV in the final-state part alone), 0.03 eV for O (2%; 8 molecules; 0.05 eV in the final-state part alone) and 0.04 eV for Ga (2%; 4 molecules; 0.29 eV in the final-state part alone). In tests on a few insulators and semiconductors, a line moved by 0.03 eV on average and 0.16 at most with the holes twice as far apart, at the same coverage (21 holes, in PBEsol); by 0.03 eV on average and 0.10 at most with a thicker slab (9 holes, in PBEsol); by 0.01 eV on average and 0.08 at most with a finer k-mesh (15 holes, in PBEsol); by 0.03 eV on average and 0.13 at most with a cutoff of 600 eV and exact projectors (9 holes, in r²SCAN). Between our thin slabs of one compound, the distance of the substrate's own lines from each other varies by up to about 0.4 eV (0.7 in SrTiO₃). No shift of a surface species from a free molecule was checked against measurements, and such a one also has the error of the face's vacuum level. The lines are for this coverage, and include the field of the species in the other cells. In three PBEsol tests outside metals, a quarter of the coverage moved a line by 0.14 to 0.37 eV, or 14 to 27% of the species' change to the vacuum level. A line also depends on its structure: bonds 0.02 Å shorter moved one molecule's Hf 4f by 0.22 eV.", "substrate": {"about": "Its own lines are of a hole on one atom near the clean slab's middle, which is only 6 Å under its outermost atoms, moved by their initial-state shifts to the mean of that element's atoms there.", "binding_energy_eV": {"Ga 2p3/2": {"r²SCAN": 1122.49, "HSE06": 1122.66, "PBEsol": 1122.23}, "O 1s": {"r²SCAN": 535.74, "HSE06": 535.76, "PBEsol": 535.77}}, "standard_deviation_of_those_atoms'_levels_in_r²SCAN_eV": {"Ga": 0.1, "O": 0.19}, "electronic_permittivity_in_the_slab's_middle_in_r²SCAN": 3.8, "change_of_the_vacuum_level_from_the_clean_face's_in_r²SCAN_eV": -0.45}, "lines": [{"line": "Zr 3d5/2", "atom": "Zr1", "which_is": "Zr in C9H17N2Zr, bonded to 2 N and 5 C, and to 3 O of the surface", "atoms_like_it_with_itself": 1, "bond_lengths_ang": {"N": [2.1, 2.33], "C": [2.54, 2.55, 2.58, 2.6, 2.61], "surface O": [2.21, 2.23, 2.29]}, "height_over_the_clean_face's_outermost_heavy_atom_ang": 0.6, "binding_energy_eV": {"r²SCAN": 186.2, "HSE06": 186.17, "PBEsol": 185.83}, "shifts": [{"from": "free ZrCp(NMe2)3's Zr bonded to 3 N and 5 C", "eV": {"r²SCAN": 0.74, "HSE06": 0.77, "PBEsol": 0.64}, "initial-state_part_in_r²SCAN_eV": 1.57, "final-state_part_in_r²SCAN_eV": -0.83}], "in_r²SCAN": {"bader_charge_without_and_with_the_hole_e": [2.42, 2.32], "species'_gain_of_bader_electrons_with_the_hole": 0.31, "correction_for_the_hole's_images_already_included_eV": 2.75}}, {"line": "N 1s", "atom": "N2", "which_is": "N in C9H17N2Zr, bonded to 2 C and Zr, and to Ga of the surface", "atoms_like_it_with_itself": 1, "bond_lengths_ang": {"C": [1.46, 1.47], "Zr": [2.33], "surface Ga": [2.11]}, "height_over_the_clean_face's_outermost_heavy_atom_ang": 0.4, "binding_energy_eV": {"r²SCAN": 402.86, "HSE06": 402.95, "PBEsol": 403.0}, "shifts": [{"from": "free ZrCp(NMe2)3's N bonded to 2 C and Zr (the mean of 3 such atoms, at 402.79 eV in r²SCAN, which lie from 402.59 to 402.92)", "eV": {"r²SCAN": 0.07, "HSE06": 0.14, "PBEsol": 0.01}, "initial-state_part_in_r²SCAN_eV": 1.04, "final-state_part_in_r²SCAN_eV": -0.97}], "in_r²SCAN": {"bader_charge_without_and_with_the_hole_e": [-1.25, -1.19], "species'_gain_of_bader_electrons_with_the_hole": 0.25, "correction_for_the_hole's_images_already_included_eV": 2.66}}, {"line": "C 1s", "atom": "C3", "which_is": "C in C9H17N2Zr, bonded to 3 H and N", "atoms_like_it_with_itself": 4, "bond_lengths_ang": {"H": [1.09, 1.1, 1.11], "N": [1.45]}, "height_over_the_clean_face's_outermost_heavy_atom_ang": 1.7, "binding_energy_eV": {"r²SCAN": 290.35, "HSE06": 290.37, "PBEsol": 290.3}, "shifts": [{"from": "free ZrCp(NMe2)3's C bonded to 3 H and N", "eV": {"r²SCAN": -0.46, "HSE06": -0.44, "PBEsol": -0.5}, "initial-state_part_in_r²SCAN_eV": 0.43, "final-state_part_in_r²SCAN_eV": -0.89}], "in_r²SCAN": {"bader_charge_without_and_with_the_hole_e": [0.37, -0.77], "species'_gain_of_bader_electrons_with_the_hole": 0.11, "range_of_the_like_atoms'_initial-state_shifts_from_this_one_eV": [-0.2, 0.05], "correction_for_the_hole's_images_already_included_eV": 2.81}}, {"line": "N 1s", "atom": "N4", "which_is": "N in C9H17N2Zr, bonded to 2 C and Zr", "atoms_like_it_with_itself": 1, "bond_lengths_ang": {"C": [1.45, 1.45], "Zr": [2.1]}, "height_over_the_clean_face's_outermost_heavy_atom_ang": 2.1, "binding_energy_eV": {"r²SCAN": 402.46, "HSE06": 402.48, "PBEsol": 402.63}, "shifts": [{"from": "free ZrCp(NMe2)3's N bonded to 2 C and Zr (the mean of 3 such atoms, at 402.79 eV in r²SCAN, which lie from 402.59 to 402.92)", "eV": {"r²SCAN": -0.34, "HSE06": -0.33, "PBEsol": -0.36}, "initial-state_part_in_r²SCAN_eV": 0.54, "final-state_part_in_r²SCAN_eV": -0.88}], "in_r²SCAN": {"bader_charge_without_and_with_the_hole_e": [-1.26, -1.2], "species'_gain_of_bader_electrons_with_the_hole": 0.17, "correction_for_the_hole's_images_already_included_eV": 2.84}}, {"line": "C 1s", "atom": "C5", "which_is": "C in C9H17N2Zr, bonded to H, 2 C and Zr", "atoms_like_it_with_itself": 5, "bond_lengths_ang": {"H": [1.08], "C": [1.41, 1.41], "Zr": [2.58]}, "height_over_the_clean_face's_outermost_heavy_atom_ang": 0.7, "binding_energy_eV": {"r²SCAN": 289.56, "HSE06": 289.68, "PBEsol": 289.56}, "shifts": [{"from": "free ZrCp(NMe2)3's C bonded to H, 2 C and Zr", "eV": {"r²SCAN": -0.27, "HSE06": -0.27, "PBEsol": -0.34}, "initial-state_part_in_r²SCAN_eV": 0.69, "final-state_part_in_r²SCAN_eV": -0.96}], "in_r²SCAN": {"bader_charge_without_and_with_the_hole_e": [-0.24, -1.29], "species'_gain_of_bader_electrons_with_the_hole": 0.15, "range_of_the_like_atoms'_initial-state_shifts_from_this_one_eV": [-0.06, 0.03], "correction_for_the_hole's_images_already_included_eV": 2.74}}, {"line": "O 1s", "atom": "O6", "which_is": "surface O bonded to H and Ga, and to Zr of the species", "atoms_like_it_with_itself": 1, "bond_lengths_ang": {"H": [0.96], "Ga": [2.05], "species Zr": [2.29]}, "hydrogen_bonds": ["accepted from O, 1.43 Å from the H"], "height_over_the_clean_face's_outermost_heavy_atom_ang": -0.5, "binding_energy_eV": {"r²SCAN": 536.64, "HSE06": 536.62, "PBEsol": 536.63}, "shifts": [{"from": "the substrate's own line", "eV": {"r²SCAN": 0.9, "HSE06": 0.86, "PBEsol": 0.86}, "initial-state_part_in_r²SCAN_eV": 0.23, "final-state_part_in_r²SCAN_eV": 0.67}], "in_r²SCAN": {"bader_charge_without_and_with_the_hole_e": [-1.29, -0.81], "correction_for_the_hole's_images_already_included_eV": 2.59}}, {"line": "O 1s", "atom": "O7", "which_is": "surface O bonded to H and Ga, and to Zr of the species", "atoms_like_it_with_itself": 1, "bond_lengths_ang": {"H": [0.96], "Ga": [1.9], "species Zr": [2.23]}, "height_over_the_clean_face's_outermost_heavy_atom_ang": -0.2, "binding_energy_eV": {"r²SCAN": 537.23, "HSE06": 537.24, "PBEsol": 537.16}, "shifts": [{"from": "the substrate's own line", "eV": {"r²SCAN": 1.49, "HSE06": 1.49, "PBEsol": 1.38}, "initial-state_part_in_r²SCAN_eV": 0.7, "final-state_part_in_r²SCAN_eV": 0.79}], "in_r²SCAN": {"bader_charge_without_and_with_the_hole_e": [-1.29, -0.84], "correction_for_the_hole's_images_already_included_eV": 2.61}}, {"line": "Ga 2p3/2", "atom": "Ga8", "which_is": "surface Ga bonded to 5 O, and to N of the species", "atoms_like_it_with_itself": 1, "bond_lengths_ang": {"O": [1.92, 1.96, 2.0, 2.05, 2.15], "species N": [2.11]}, "height_over_the_clean_face's_outermost_heavy_atom_ang": -1.6, "binding_energy_eV": {"r²SCAN": 1122.22, "HSE06": 1122.4, "PBEsol": 1121.96}, "shifts": [{"from": "the substrate's own line", "eV": {"r²SCAN": -0.26, "HSE06": -0.26, "PBEsol": -0.27}, "initial-state_part_in_r²SCAN_eV": -0.16, "final-state_part_in_r²SCAN_eV": -0.1}], "in_r²SCAN": {"bader_charge_without_and_with_the_hole_e": [1.93, 2.27], "correction_for_the_hole's_images_already_included_eV": 2.51}}, {"line": "O 1s", "atom": "O9", "which_is": "surface O bonded to 2 Ga, and to Zr of the species", "atoms_like_it_with_itself": 1, "bond_lengths_ang": {"Ga": [1.83, 1.96], "species Zr": [2.21]}, "height_over_the_clean_face's_outermost_heavy_atom_ang": -1.6, "binding_energy_eV": {"r²SCAN": 535.07, "HSE06": 535.08, "PBEsol": 535.13}, "shifts": [{"from": "the substrate's own line", "eV": {"r²SCAN": -0.66, "HSE06": -0.68, "PBEsol": -0.64}, "initial-state_part_in_r²SCAN_eV": -0.47, "final-state_part_in_r²SCAN_eV": -0.19}], "in_r²SCAN": {"bader_charge_without_and_with_the_hole_e": [-1.3, -0.79], "correction_for_the_hole's_images_already_included_eV": 2.52}}], "agreement_of_the_functionals": {"shifts_whose_sign_they_agree_on": 8, "shifts_whose_sign_they_disagree_on": 0, "other_shifts_within_0.1_eV_of_zero_in_one_or_more": 1, "their_mean_span": "0.07 eV, or 12% of the shifts' mean size"}, "clean_face's_top_atoms'_binding_energies_in_r²SCAN_eV": ["O bonded to H and Ga, 0.2 Å deep: 536.30", "O bonded to H and Ga, 0.6 Å deep: 536.90", "Ga bonded to 4 O, 1.6 Å deep: 1122.52", "O bonded to H and 2 Ga, 1.7 Å deep: 536.92", "Ga bonded to 5 O, 1.9 Å deep: 1122.60", "Ga bonded to 6 O, 3.2 Å deep: 1122.49", "O bonded to 3 Ga, 1.9 Å deep: 535.66", "O bonded to 4 Ga, 3.3 Å deep: 535.92", "Ga bonded to 4 O, 3.4 Å deep: 1122.70"], "structure": {"about": "In Å, with z along the outward normal. The atoms with lines are numbered, and the rest of the species and the slab's nearest atoms follow.", "cell_ang": [[11.595, 0.0, 0.0], [-2.913, 11.854, 0.0], [0.0, 0.0, 26.0]], "atoms": ["Zr1 0.00 0.00 0.00", "N2 1.02 2.08 -0.21", "C3 -2.81 0.71 1.15", "N4 -1.41 0.51 1.48", "C5 1.79 -1.86 0.08", "O6 -1.28 1.52 -1.12", "O7 -1.43 -1.52 -0.80", "Ga8 0.35 2.07 -2.22", "O9 0.53 0.12 -2.14", "C 0.78 -2.30 0.96", "C 0.73 -1.41 2.06", "C 1.70 -0.41 1.84", "C 2.37 -0.69 0.63", "H 0.16 -3.18 0.82", "H 0.05 -1.48 2.89", "H 1.92 0.42 2.50", "H 3.17 -0.12 0.20", "H 2.03 -2.34 -0.85", "C -1.22 0.87 2.87", "H -1.56 1.90 3.05", "H -1.79 0.22 3.54", "H -0.17 0.83 3.16", "H -3.10 1.78 1.14", "H -3.45 0.23 1.90", "H -3.07 0.28 0.18", "C 0.35 3.09 0.63", "C 2.44 2.31 0.01", "H 0.61 4.10 0.30", "H 0.68 2.99 1.67", "H -0.74 3.00 0.64", "H 2.67 3.38 -0.03", "H 2.76 1.97 1.00", "H 3.04 1.82 -0.74", "H -1.81 2.18 -0.65", "H -1.59 -2.27 -0.23", "H -2.13 0.59 -1.80", "Ga 0.60 -0.81 -3.72", "Ga -2.15 -1.77 -2.55", "H 4.06 0.53 -1.71", "O 0.55 3.97 -2.41", "H 2.76 4.53 -1.58", "O -0.78 2.06 -3.86", "H 1.14 6.07 -0.30", "O 1.82 2.19 -3.78", "H -1.72 7.64 -1.59", "H 5.13 2.59 -0.38", "O 5.34 1.79 -0.87", "O 3.45 0.13 -2.36", "O 3.33 -3.63 -2.42", "O -2.60 0.06 -2.53", "H 4.70 -1.93 -0.28", "Ga 3.74 -1.79 -2.54", "O -2.27 8.06 -2.29", "O 3.29 4.17 -2.32", "O 2.01 6.14 -0.71", "O -0.91 6.13 -0.76", "O -2.45 -3.62 -2.39"]}, "run_times": ["the ground state of a slab in VASP, in PBEsol and then r²SCAN and then HSE06, with its answer to a field (196 atoms): 5,644 s on 16 vCPUs (AMD EPYC).", "a core hole of a slab in VASP, in PBEsol and then r²SCAN and then HSE06, 9 runs (196 atoms): 3,131 to 4,795 s each on 16 vCPUs (AMD EPYC, Intel Xeon)."]}